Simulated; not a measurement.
{"formula": "Ti6FeZn5", "space_group": "Immm", "property": "magnetic ground state among collinear orders", "method": {"name": "r²SCAN", "program": "dft", "known_error": "On metals of V to Ni other than oxides and halides in our tests, it told rightly whether a magnet has a net moment or is an antiferromagnet in 82 of 96, made strong magnets' net moments 14% too large on average, and gave moments to 13 of 22 that have no magnetic order. Its competing phases and elements may have used any of our builds. Put on one zero, their energies agreed within 0.13 meV per atom in nine of ten, but about one magnetic run in fifty ended in another state."}, "notes": ["The moments are spins alone, and a site's is that within a sphere whose radius is about 0.4 of its atom's shortest bond.", "A label such as Ti1 counts that element's sites, in the structure's order.", "r²SCAN puts the magnetic metals Cr, Fe and Co too low in energy beside many of their compounds, so one that has been made can seem unstable, most of all where that element is among its competing phases.", "Plain r²SCAN's moments in the antiferromagnetic metals that we tested were about right where the measured ones are large, but 1 to 2 μB too high where those are about 2 μB or less. Plain r²SCAN also gives moments, small or large, to many metals that have no magnetic order."], "caution": "Some of these results are doubtful; see the notes after them.", "structure": {"cell": {"a": 4.404, "b": 6.24, "c": 13.14}, "sites": [["Ti", "4g", 0, 0.2365, 0], ["Ti", "8l", 0, 0.2587, 0.3396], ["Fe", "2b", 0, 0.5, 0.5], ["Zn", "2c", 0.5, 0.5, 0], ["Zn", "4i", 0, 0, 0.1742], ["Zn", "4j", 0.5, 0, 0.3323]], "relaxed_in": "r²SCAN", "starting_structure": "a calculated one from the Alexandria database"}, "values": {"magnetic_order": "antiferromagnetic", "kind_of_order_is_decided_in_this_method": true, "net_moment_μB_per_formula_unit": 0.0, "site_moments_μB": {"Ti1": [0.62, -0.62], "Ti2": [0.48, -0.48, 0.33, -0.33], "Fe": [1.94, -1.94]}, "list_of_orders": [{"order": "spins opposed in none of the Fe–Fe pairs at 4.40 Å, none at 6.20 Å and all at 7.60 Å", "energy_meV_per_magnetic_atom": -8.7}, {"order": "the ground state's order (spins opposed in none of the Fe–Fe pairs at 4.40 Å, all at 6.20 Å and half at 7.60 Å)", "energy_meV_per_magnetic_atom": -7.2}, {"order": "parallel spins on Fe", "energy_meV_per_magnetic_atom": 0}, {"order": "spins opposed in all of the Fe–Fe pairs at 4.40 Å, none at 6.20 Å and half at 7.60 Å", "energy_meV_per_magnetic_atom": 73}]}, "ground_state": {"method": "r²SCAN", "program": "dft", "energy_above_hull_meV_per_atom": 42}, "notes_on_the_results": {"notes": ["By their coarse meshes of k-points, the list's energies can be several meV off.", "Spins are parallel out to 4.40 Å, and opposed in all of the Fe–Fe pairs at 6.24 Å and in half at 7.60 Å. The spins form alternating (011) layers, 5.6 Å apart.", "This is the lowest state found from 11 collinear starts. The list's distances and energies, per Fe, are from rougher runs with fewer k-points, on the structure relaxed from parallel spins. With the two compared states relaxed and with the full k-points, this state lies 15.0 meV per Fe below the state whose large Fe spins are parallel. The order that is lowest in the list ends 3.8 meV per Fe above this one. The list leaves out further states, from +94 up.", "In its magnetic order, a distortion shifts atoms by up to 0.03 Å, which is averaged out in the structure that is given."]}}